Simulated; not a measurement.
{"material": "amorphous Ti₁O₁.₂₂N₀.₅₂ on GaN", "family": "amorphous insulators on GaN and silicon carbide", "design": {"channel": "GaN", "host": "Ti", "guest": null, "share": 0.1, "nitrogen": 0.3}, "what": "one periodic stack of amorphous Ti₁O₁.₂₂N₀.₅₂ and GaN(0001), with two interfaces", "formula": "Ga120Ti42H18N144O57", "method": "Quenched from the melt with the learned potential PET-MAD, and partly relaxed in r²SCAN with the channel's inner planes held. The barriers use this stack's line-up, HSE06 edges for the channel, and dielectric-dependent PBE0 edges for the vibrating glass. The channel is two mirrored halves, whose backs are capped with hydrogen and face each other across a gap.", "check_against_measurements": {"summary": "Barriers for holes were compared with 18 photoemission values from three groups, mostly of simple oxides on GaN. A change of insulator within one group's values was 0.63 eV off, against 1.03 eV for predicting no change, but among the metal oxides alone it was hardly better than predicting no change. Barriers for electrons failed the same check (1.6 eV off, no better than no change), and oxynitrides, the interface's own dipole and the other properties are unchecked.", "properties": {"barrier for holes": {"bar": "missed, with an error in a change of 0.63 eV, where 0.5 was allowed and predicting no change gives 1.03", "least_change_taken_as_resolved": "0.65 eV"}}, "failed": {"barrier for electrons": "an error in a change of 1.63 eV, against a bar of 0.50 and 1.60 for predicting no change"}}, "known_limit": "Against 12 measured cases on GaN and SiC, ten of this method's conduction edges were within about 0.8 eV, as often high as low. MgO's was about 3 eV too low, and that of an oxide of Al and Ti 1.5 eV too high. So a change in the barrier for electrons between insulators was no better than predicting none.", "caveats": ["By our own rule, a cell is partly crystallised if its cations' strongest Bragg peak is over half a perfect crystal's. Glassy ones have 0.15 to 0.4 of it, and some lie between.", "The hybrid's gaps of these glasses can miss those of real films by about 2 eV either way. Silica's is 9.9 eV against a measured 8.9 (Afanas'ev and Stesmans, 2000), and MgO's barriers on GaN are 2.3 eV for holes and 0.1 for electrons, against a measured 1.2 and 2.8 (Supardan and colleagues, 2019)."], "against_photoemission": "This very pair wasn't compared. In the check's TiO₂ on GaN, the insulator's conduction edge over the channel's valence edge is 0.53 eV above one group's measured value, and the barrier for holes is 0.34 eV above one group's measured value. Nitrogen moves the valence edge, and this design may miss by another amount.", "quench_ps": 13.8, "partly_crystallised": false, "strongest_bragg_peak_of_the_cations": 0.237, "barriers_ev": {"electrons": 0.211, "holes": -0.28}, "r2scan_gap_at_one_k_point_ev": 2.18, "largest_force_left_ev_angstrom": 0.267, "structure_from_learned_potential": {"lattice_angstrom": [[9.567, 5.524, 0.0], [-9.567, 5.524, 0.0], [0.0, 0.0, 45.705]], "sites_fractional": [["Ga", 0.001, 0.5031, 0.6117], ["Ga", 0.1658, 0.8349, 0.615], ["Ga", 0.9981, 0.9981, 0.6143], ["Ga", 0.1692, 0.3359, 0.612], ["Ga", 0.3394, 0.6696, 0.6135], ["Ga", 0.3325, 0.1654, 0.6149], ["Ga", 0.5017, 0.5023, 0.612], ["Ga", 0.6701, 0.8429, 0.6163], ["Ga", 0.497, 0.9999, 0.6125], ["Ga", 0.6662, 0.3338, 0.6148], ["Ga", 0.8318, 0.666, 0.6138], ["Ga", 0.8417, 0.1724, 0.6105], ["N", 0.1729, 0.6718, 0.6003], ["N", 0.3305, 0.0001, 0.5996], ["N", 0.1668, 0.1665, 0.6007], ["N", 0.336, 0.5028, 0.599], ["N", 0.5033, 0.8366, 0.5997], ["N", 0.498, 0.3318, 0.6], ["N", 0.6671, 0.6732, 0.6005], ["N", 0.8356, 0.0018, 0.599], ["N", 0.6678, 0.1677, 0.6007], ["N", 0.8301, 0.4982, 0.5991], ["N", 0.9995, 0.8319, 0.5994], ["N", 0.0062, 0.3401, 0.5976], ["Ga", 0.1681, 0.6682, 0.5573], ["Ga", 0.3321, 0.9996, 0.557], ["Ga", 0.1666, 0.166, 0.5574], ["Ga", 0.3337, 0.5007, 0.5565], ["Ga", 0.5011, 0.8336, 0.5571], ["Ga", 0.4995, 0.3325, 0.5572], ["Ga", 0.6673, 0.6685, 0.5575], ["Ga", 0.8334, 0.9991, 0.5568], ["Ga", 0.6666, 0.1672, 0.5571], ["Ga", 0.8324, 0.4997, 0.5568], ["Ga", 0.0001, 0.833, 0.5572], ["Ga", 0.0011, 0.3345, 0.5558], ["N", 0.0, 0.5, 0.5431], ["N", 0.1667, 0.8333, 0.5431], ["N", 0.0, 0.0, 0.5431], ["N", 0.1667, 0.3333, 0.5431], ["N", 0.3333, 0.6667, 0.5431], ["N", 0.3333, 0.1667, 0.5431], ["N", 0.5, 0.5, 0.5431], ["N", 0.6667, 0.8333, 0.5431], ["N", 0.5, 0.0, 0.5431], ["N", 0.6667, 0.3333, 0.5431], ["N", 0.8333, 0.6667, 0.5431], ["N", 0.8333, 0.1667, 0.5431], ["Ga", 0.0, 0.5, 0.5002], ["Ga", 0.1667, 0.8333, 0.5002], ["Ga", 0.0, 0.0, 0.5002], ["Ga", 0.1667, 0.3333, 0.5002], ["Ga", 0.3333, 0.6667, 0.5002], ["Ga", 0.3333, 0.1667, 0.5002], ["Ga", 0.5, 0.5, 0.5002], ["Ga", 0.6667, 0.8333, 0.5002], ["Ga", 0.5, 0.0, 0.5002], ["Ga", 0.6667, 0.3333, 0.5002], ["Ga", 0.8333, 0.6667, 0.5002], ["Ga", 0.8333, 0.1667, 0.5002], ["N", 0.1667, 0.6667, 0.4862], ["N", 0.3333, 1.0, 0.4862], ["N", 0.1667, 0.1667, 0.4862], ["N", 0.3333, 0.5, 0.4862], ["N", 0.5, 0.8333, 0.4862], ["N", 0.5, 0.3333, 0.4862], ["N", 0.6667, 0.6667, 0.4862], ["N", 0.8333, 1.0, 0.4862], ["N", 0.6667, 0.1667, 0.4862], ["N", 0.8333, 0.5, 0.4862], ["N", 0.0, 0.8333, 0.4862], ["N", 1.0, 0.3333, 0.4862], ["Ga", 0.1667, 0.6667, 0.4434], ["Ga", 0.3333, 1.0, 0.4434], ["Ga", 0.1667, 0.1667, 0.4434], ["Ga", 0.3333, 0.5, 0.4434], ["Ga", 0.5, 0.8333, 0.4434], ["Ga", 0.5, 0.3333, 0.4434], ["Ga", 0.6667, 0.6667, 0.4434], ["Ga", 0.8333, 1.0, 0.4434], ["Ga", 0.6667, 0.1667, 0.4434], ["Ga", 0.8333, 0.5, 0.4434], ["Ga", 0.0, 0.8333, 0.4434], ["Ga", 1.0, 0.3333, 0.4434], ["N", 0.0, 0.5, 0.4294], ["N", 0.1667, 0.8333, 0.4294], ["N", 0.0, 0.0, 0.4294], ["N", 0.1667, 0.3333, 0.4294], ["N", 0.3333, 0.6667, 0.4294], ["N", 0.3333, 0.1667, 0.4294], ["N", 0.5, 0.5, 0.4294], ["N", 0.6667, 0.8333, 0.4294], ["N", 0.5, 0.0, 0.4294], ["N", 0.6667, 0.3333, 0.4294], ["N", 0.8333, 0.6667, 0.4294], ["N", 0.8333, 0.1667, 0.4294], ["Ga", 0.0, 0.5, 0.3866], ["Ga", 0.1667, 0.8333, 0.3866], ["Ga", 0.0, 0.0, 0.3866], ["Ga", 0.1667, 0.3333, 0.3866], ["Ga", 0.3333, 0.6667, 0.3866], ["Ga", 0.3333, 0.1667, 0.3866], ["Ga", 0.5, 0.5, 0.3866], ["Ga", 0.6667, 0.8333, 0.3866], ["Ga", 0.5, 0.0, 0.3866], ["Ga", 0.6667, 0.3333, 0.3866], ["Ga", 0.8333, 0.6667, 0.3866], ["Ga", 0.8333, 0.1667, 0.3866], ["N", 0.1667, 0.6667, 0.3726], ["N", 0.3333, 1.0, 0.3726], ["N", 0.1667, 0.1667, 0.3726], ["N", 0.3333, 0.5, 0.3726], ["N", 0.5, 0.8333, 0.3726], ["N", 0.5, 0.3333, 0.3726], ["N", 0.6667, 0.6667, 0.3726], ["N", 0.8333, 1.0, 0.3726], ["N", 0.6667, 0.1667, 0.3726], ["N", 0.8333, 0.5, 0.3726], ["N", 0.0, 0.8333, 0.3726], ["N", 1.0, 0.3333, 0.3726], ["H", 0.3333, 1.0, 0.3503], ["H", 0.1667, 0.1667, 0.3503], ["H", 0.3333, 0.5, 0.3503], ["H", 0.5, 0.8333, 0.3503], ["H", 0.6667, 0.6667, 0.3503], ["H", 0.6667, 0.1667, 0.3503], ["H", 0.8333, 0.5, 0.3503], ["H", 0.0, 0.8333, 0.3503], ["H", 1.0, 0.3333, 0.3503], ["Ga", 0.9956, 0.5021, 0.9984], ["Ga", 0.1636, 0.8342, 0.0008], ["Ga", 0.9988, 0.9989, 0.0014], ["Ga", 0.1658, 0.3329, 0.002], ["Ga", 0.3265, 0.6659, 0.001], ["Ga", 0.3299, 0.165, 0.001], ["Ga", 0.4976, 0.5028, 0.001], ["Ga", 0.6608, 0.8312, 0.9995], ["Ga", 0.4958, 0.9989, 0.999], ["Ga", 0.6616, 0.3319, 0.9991], ["Ga", 0.8329, 0.667, 0.9997], ["Ga", 0.8282, 0.1638, 0.9995], ["N", 0.1607, 0.6652, 0.0145], ["N", 0.3316, 1.0, 0.0144], ["N", 0.1647, 0.1656, 0.0153], ["N", 0.3312, 0.5023, 0.0151], ["N", 0.4962, 0.8333, 0.0141], ["N", 0.4966, 0.3345, 0.0136], ["N", 0.6662, 0.6682, 0.0133], ["N", 0.8293, 0.9976, 0.013], ["N", 0.662, 0.1645, 0.014], ["N", 0.8273, 0.498, 0.014], ["N", 0.9973, 0.8326, 0.015], ["N", 0.9966, 0.3331, 0.0128], ["Ga", 0.1655, 0.6661, 0.0568], ["Ga", 0.3335, 0.9998, 0.0569], ["Ga", 0.1668, 0.1664, 0.0574], ["Ga", 0.3334, 0.5006, 0.0573], ["Ga", 0.4997, 0.8337, 0.0567], ["Ga", 0.5001, 0.3335, 0.0566], ["Ga", 0.6673, 0.6672, 0.0565], ["Ga", 0.8327, 0.9998, 0.0564], ["Ga", 0.6659, 0.1663, 0.0565], ["Ga", 0.8327, 0.4996, 0.0564], ["Ga", 0.9998, 0.8329, 0.0571], ["Ga", 0.9992, 0.3337, 0.0562], ["N", 0.0, 0.5, 0.0708], ["N", 0.1667, 0.8333, 0.0708], ["N", 0.0, 0.0, 0.0708], ["N", 0.1667, 0.3333, 0.0708], ["N", 0.3333, 0.6667, 0.0708], ["N", 0.3333, 0.1667, 0.0708], ["N", 0.5, 0.5, 0.0708], ["N", 0.6667, 0.8333, 0.0708], ["N", 0.5, 0.0, 0.0708], ["N", 0.6667, 0.3333, 0.0708], ["N", 0.8333, 0.6667, 0.0708], ["N", 0.8333, 0.1667, 0.0708], ["Ga", 0.0, 0.5, 0.1136], ["Ga", 0.1667, 0.8333, 0.1136], ["Ga", 0.0, 0.0, 0.1136], ["Ga", 0.1667, 0.3333, 0.1136], ["Ga", 0.3333, 0.6667, 0.1136], ["Ga", 0.3333, 0.1667, 0.1136], ["Ga", 0.5, 0.5, 0.1136], ["Ga", 0.6667, 0.8333, 0.1136], ["Ga", 0.5, 0.0, 0.1136], ["Ga", 0.6667, 0.3333, 0.1136], ["Ga", 0.8333, 0.6667, 0.1136], ["Ga", 0.8333, 0.1667, 0.1136], ["N", 0.1667, 0.6667, 0.1277], ["N", 0.3333, 1.0, 0.1277], ["N", 0.1667, 0.1667, 0.1277], ["N", 0.3333, 0.5, 0.1277], ["N", 0.5, 0.8333, 0.1277], ["N", 0.5, 0.3333, 0.1277], ["N", 0.6667, 0.6667, 0.1277], ["N", 0.8333, 1.0, 0.1277], ["N", 0.6667, 0.1667, 0.1277], ["N", 0.8333, 0.5, 0.1277], ["N", 0.0, 0.8333, 0.1277], ["N", 1.0, 0.3333, 0.1277], ["Ga", 0.1667, 0.6667, 0.1705], ["Ga", 0.3333, 1.0, 0.1705], ["Ga", 0.1667, 0.1667, 0.1705], ["Ga", 0.3333, 0.5, 0.1705], ["Ga", 0.5, 0.8333, 0.1705], ["Ga", 0.5, 0.3333, 0.1705], ["Ga", 0.6667, 0.6667, 0.1705], ["Ga", 0.8333, 1.0, 0.1705], ["Ga", 0.6667, 0.1667, 0.1705], ["Ga", 0.8333, 0.5, 0.1705], ["Ga", 0.0, 0.8333, 0.1705], ["Ga", 1.0, 0.3333, 0.1705], ["N", 0.0, 0.5, 0.1845], ["N", 0.1667, 0.8333, 0.1845], ["N", 0.0, 0.0, 0.1845], ["N", 0.1667, 0.3333, 0.1845], ["N", 0.3333, 0.6667, 0.1845], ["N", 0.3333, 0.1667, 0.1845], ["N", 0.5, 0.5, 0.1845], ["N", 0.6667, 0.8333, 0.1845], ["N", 0.5, 0.0, 0.1845], ["N", 0.6667, 0.3333, 0.1845], ["N", 0.8333, 0.6667, 0.1845], ["N", 0.8333, 0.1667, 0.1845], ["Ga", 0.0, 0.5, 0.2273], ["Ga", 0.1667, 0.8333, 0.2273], ["Ga", 0.0, 0.0, 0.2273], ["Ga", 0.1667, 0.3333, 0.2273], ["Ga", 0.3333, 0.6667, 0.2273], ["Ga", 0.3333, 0.1667, 0.2273], ["Ga", 0.5, 0.5, 0.2273], ["Ga", 0.6667, 0.8333, 0.2273], ["Ga", 0.5, 0.0, 0.2273], ["Ga", 0.6667, 0.3333, 0.2273], ["Ga", 0.8333, 0.6667, 0.2273], ["Ga", 0.8333, 0.1667, 0.2273], ["N", 0.1667, 0.6667, 0.2413], ["N", 0.3333, 1.0, 0.2413], ["N", 0.1667, 0.1667, 0.2413], ["N", 0.3333, 0.5, 0.2413], ["N", 0.5, 0.8333, 0.2413], ["N", 0.5, 0.3333, 0.2413], ["N", 0.6667, 0.6667, 0.2413], ["N", 0.8333, 1.0, 0.2413], ["N", 0.6667, 0.1667, 0.2413], ["N", 0.8333, 0.5, 0.2413], ["N", 0.0, 0.8333, 0.2413], ["N", 1.0, 0.3333, 0.2413], ["H", 0.3333, 1.0, 0.2636], ["H", 0.1667, 0.1667, 0.2636], ["H", 0.3333, 0.5, 0.2636], ["H", 0.5, 0.8333, 0.2636], ["H", 0.6667, 0.6667, 0.2636], ["H", 0.6667, 0.1667, 0.2636], ["H", 0.8333, 0.5, 0.2636], ["H", 0.0, 0.8333, 0.2636], ["H", 1.0, 0.3333, 0.2636], ["N", 0.5622, 0.5019, 0.76], ["Ti", 0.6098, 0.6755, 0.7356], ["Ti", 0.1524, 0.0175, 0.9363], ["Ti", 0.42, 0.3568, 0.7378], ["O", 0.7768, 0.9963, 0.9059], ["O", 0.1388, 0.8233, 0.656], ["O", 0.3889, 0.7341, 0.8264], ["O", 0.1982, 0.1893, 0.9152], ["Ti", 0.4823, 0.8563, 0.6778], ["Ti", 0.3414, 0.342, 0.9412], ["O", 0.6352, 0.1271, 0.9122], ["O", 0.9523, 0.8515, 0.8066], ["O", 0.1734, 0.901, 0.8472], ["O", 0.0205, 0.1356, 0.7583], ["O", 0.1563, 0.1279, 0.8131], ["Ti", 0.451, 0.6531, 0.9389], ["N", 0.97, 0.507, 0.9569], ["O", 0.5132, 0.3176, 0.7007], ["Ti", 0.343, 0.1862, 0.8833], ["O", 0.4604, 0.9785, 0.6527], ["Ti", 0.1659, 0.8619, 0.8866], ["N", 0.7708, 0.1634, 0.7564], ["Ti", 0.5118, 0.168, 0.935], ["O", 0.1965, 0.5042, 0.8667], ["O", 0.3381, 0.1657, 0.9591], ["O", 0.8973, 0.2036, 0.6493], ["Ti", 0.868, 0.3333, 0.7376], ["O", 0.2086, 0.7028, 0.7576], ["O", 0.4732, 0.4383, 0.8217], ["O", 0.4938, 0.4925, 0.6532], ["O", 0.8645, 0.6884, 0.9597], ["O", 0.1815, 0.4938, 0.6962], ["O", 0.1341, 0.1093, 0.708], ["Ti", 0.9871, 0.6551, 0.6714], ["O", 0.0857, 0.6068, 0.815], ["Ti", 0.6467, 0.5505, 0.8381], ["N", 0.9894, 0.9689, 0.6553], ["Ti", 0.9706, 0.0002, 0.7309], ["Ti", 0.6225, 0.4793, 0.6759], ["O", 0.2904, 0.3576, 0.7631], ["Ti", 0.3153, 0.8234, 0.938], ["O", 0.6302, 0.3208, 0.6551], ["Ti", 0.0502, 0.5943, 0.7762], ["N", 0.6178, 0.0639, 0.6962], ["O", 0.4488, 0.6635, 0.7633], ["O", 0.9979, 0.2301, 0.8776], ["Ti", 0.7861, 0.8732, 0.8758], ["N", 0.8166, 0.6469, 0.6555], ["Ti", 0.3651, 0.0395, 0.7499], ["N", 0.9837, 0.8409, 0.7041], ["N", 0.6656, 0.2582, 0.8044], ["O", 0.4708, 0.296, 0.9103], ["Ti", 0.6233, 0.251, 0.8443], ["O", 0.5594, 0.8049, 0.7175], ["O", 0.4216, 0.4959, 0.7088], ["Ti", 0.63, 0.9682, 0.9347], ["Ti", 0.0026, 0.6849, 0.9407], ["Ti", 0.6353, 0.3707, 0.7767], ["N", 0.8316, 0.9955, 0.7081], ["Ti", 0.4326, 0.5162, 0.7896], ["O", 0.1865, 0.3664, 0.6526], ["Ti", 0.1396, 0.9595, 0.8116], ["O", 0.2227, 0.961, 0.7766], ["O", 0.6634, 0.9811, 0.8001], ["N", 0.7945, 0.7945, 0.7505], ["O", 0.7554, 0.4094, 0.7469], ["N", 0.4816, 0.9905, 0.9564], ["Ti", 0.8131, 0.178, 0.8883], ["Ti", 0.0918, 0.2995, 0.7797], ["Ti", 0.3769, 0.7603, 0.7406], ["N", 0.3236, 0.6748, 0.959], ["O", 0.9371, 0.6681, 0.7653], ["Ti", 0.0536, 0.1623, 0.8413], ["O", 0.737, 0.1747, 0.8534], ["Ti", 0.7759, 0.1672, 0.7988], ["O", 0.9394, 0.5736, 0.7077], ["O", 0.169, 0.7214, 0.9079], ["N", 0.0196, 0.4146, 0.7634], ["Ti", 0.7828, 0.0748, 0.6781], ["O", 0.899, 0.2801, 0.7007], ["N", 0.9683, 0.224, 0.8123], ["O", 0.3889, 0.6765, 0.6544], ["O", 0.7472, 0.5407, 0.8051], ["O", 0.0264, 0.8572, 0.9105], ["N", 0.6505, 0.3051, 0.9574], ["Ti", 0.3289, 0.5081, 0.6768], ["O", 0.2427, 0.4634, 0.8048], ["Ti", 0.475, 0.1499, 0.6805], ["N", 0.3054, 0.0132, 0.9062], ["Ti", 0.1883, 0.3567, 0.8878], ["O", 0.0313, 0.0094, 0.9617], ["Ti", 0.2221, 0.5781, 0.831], ["O", 0.4388, 0.1606, 0.8533], ["N", 0.7014, 0.6318, 0.7046], ["Ti", 0.8282, 0.3307, 0.9437], ["O", 0.3411, 0.0425, 0.7077], ["O", 0.3428, 0.4809, 0.9146], ["N", 0.6343, 0.6963, 0.8083], ["O", 0.9413, 0.9834, 0.8553], ["O", 0.6525, 0.884, 0.8564], ["Ti", 0.1386, 0.9946, 0.6799], ["Ti", 0.8732, 0.6816, 0.727], ["O", 0.7211, 0.6891, 0.8686], ["Ti", 0.0305, 0.3809, 0.6722], ["N", 0.4727, 0.9485, 0.7512], ["Ti", 0.8272, 0.829, 0.6755], ["N", 0.0003, 0.5097, 0.6528], ["O", 0.4868, 0.5146, 0.9599], ["O", 0.2057, 0.328, 0.9631], ["O", 0.4805, 0.8127, 0.9154], ["N", 0.6889, 0.8875, 0.658], ["O", 0.628, 0.8218, 0.9584], ["N", 0.1669, 0.8369, 0.9588], ["N", 0.4631, 0.228, 0.758], ["O", 0.8077, 0.1591, 0.9585], ["Ti", 0.5784, 0.8215, 0.8208], ["O", 0.3351, 0.7844, 0.7015], ["Ti", 0.8036, 0.7206, 0.7883], ["Ti", 0.6503, 0.0055, 0.7332], ["O", 0.8746, 0.3473, 0.905], ["O", 0.6793, 0.4233, 0.8574], ["O", 0.3228, 0.1293, 0.6559], ["N", 0.241, 0.2689, 0.8621]]}, "structure_after_r2scan": {"lattice_angstrom": [[9.567, 5.524, 0.0], [-9.567, 5.524, 0.0], [0.0, 0.0, 45.705]], "sites_fractional": [["Ga", 0.0038, 0.5016, 0.6125], ["Ga", 0.1682, 0.8337, 0.6145], ["Ga", 0.0004, 0.9971, 0.6138], ["Ga", 0.1717, 0.335, 0.6124], ["Ga", 0.342, 0.6681, 0.6145], ["Ga", 0.3364, 0.1652, 0.615], ["Ga", 0.5045, 0.5012, 0.6121], ["Ga", 0.6732, 0.8418, 0.6165], ["Ga", 0.4998, 0.9992, 0.6132], ["Ga", 0.6691, 0.3331, 0.6144], ["Ga", 0.8352, 0.6653, 0.6135], ["Ga", 0.8441, 0.172, 0.6112], ["N", 0.1755, 0.6705, 0.6005], ["N", 0.3338, 0.9996, 0.5998], ["N", 0.1702, 0.1662, 0.6008], ["N", 0.3383, 0.5021, 0.5993], ["N", 0.5051, 0.8355, 0.6003], ["N", 0.5007, 0.3313, 0.5998], ["N", 0.6697, 0.6722, 0.6004], ["N", 0.8378, 0.0019, 0.5991], ["N", 0.6702, 0.1664, 0.6006], ["N", 0.8339, 0.4976, 0.5991], ["N", 0.0023, 0.8314, 0.599], ["N", 0.0087, 0.339, 0.5979], ["Ga", 0.1684, 0.6679, 0.5575], ["Ga", 0.3328, 0.9997, 0.5572], ["Ga", 0.1671, 0.1662, 0.5575], ["Ga", 0.3339, 0.5007, 0.5568], ["Ga", 0.5012, 0.8335, 0.5575], ["Ga", 0.4997, 0.3325, 0.5572], ["Ga", 0.6676, 0.6685, 0.5576], ["Ga", 0.8335, 0.9992, 0.5569], ["Ga", 0.6669, 0.1669, 0.5574], ["Ga", 0.833, 0.4997, 0.5569], ["Ga", 0.0003, 0.8329, 0.557], ["Ga", 0.0014, 0.3345, 0.5561], ["N", 0.0, 0.5, 0.5431], ["N", 0.1667, 0.8333, 0.5431], ["N", 0.0, 0.0, 0.5431], ["N", 0.1667, 0.3333, 0.5431], ["N", 0.3333, 0.6667, 0.5431], ["N", 0.3333, 0.1667, 0.5431], ["N", 0.5, 0.5, 0.5431], ["N", 0.6667, 0.8333, 0.5431], ["N", 0.5, 0.0, 0.5431], ["N", 0.6667, 0.3333, 0.5431], ["N", 0.8333, 0.6667, 0.5431], ["N", 0.8333, 0.1667, 0.5431], ["Ga", 0.0, 0.5, 0.5002], ["Ga", 0.1667, 0.8333, 0.5002], ["Ga", 0.0, 0.0, 0.5002], ["Ga", 0.1667, 0.3333, 0.5002], ["Ga", 0.3333, 0.6667, 0.5002], ["Ga", 0.3333, 0.1667, 0.5002], ["Ga", 0.5, 0.5, 0.5002], ["Ga", 0.6667, 0.8333, 0.5002], ["Ga", 0.5, 0.0, 0.5002], ["Ga", 0.6667, 0.3333, 0.5002], ["Ga", 0.8333, 0.6667, 0.5002], ["Ga", 0.8333, 0.1667, 0.5002], ["N", 0.1667, 0.6667, 0.4862], ["N", 0.3333, 1.0, 0.4862], ["N", 0.1667, 0.1667, 0.4862], ["N", 0.3333, 0.5, 0.4862], ["N", 0.5, 0.8333, 0.4862], ["N", 0.5, 0.3333, 0.4862], ["N", 0.6667, 0.6667, 0.4862], ["N", 0.8333, 1.0, 0.4862], ["N", 0.6667, 0.1667, 0.4862], ["N", 0.8333, 0.5, 0.4862], ["N", 0.0, 0.8333, 0.4862], ["N", 1.0, 0.3333, 0.4862], ["Ga", 0.1667, 0.6667, 0.4434], ["Ga", 0.3333, 1.0, 0.4434], ["Ga", 0.1667, 0.1667, 0.4434], ["Ga", 0.3333, 0.5, 0.4434], ["Ga", 0.5, 0.8333, 0.4434], ["Ga", 0.5, 0.3333, 0.4434], ["Ga", 0.6667, 0.6667, 0.4434], ["Ga", 0.8333, 1.0, 0.4434], ["Ga", 0.6667, 0.1667, 0.4434], ["Ga", 0.8333, 0.5, 0.4434], ["Ga", 0.0, 0.8333, 0.4434], ["Ga", 1.0, 0.3333, 0.4434], ["N", 0.0, 0.5, 0.4294], ["N", 0.1667, 0.8333, 0.4294], ["N", 0.0, 0.0, 0.4294], ["N", 0.1667, 0.3333, 0.4294], ["N", 0.3333, 0.6667, 0.4294], ["N", 0.3333, 0.1667, 0.4294], ["N", 0.5, 0.5, 0.4294], ["N", 0.6667, 0.8333, 0.4294], ["N", 0.5, 0.0, 0.4294], ["N", 0.6667, 0.3333, 0.4294], ["N", 0.8333, 0.6667, 0.4294], ["N", 0.8333, 0.1667, 0.4294], ["Ga", 0.0, 0.5, 0.3866], ["Ga", 0.1667, 0.8333, 0.3866], ["Ga", 0.0, 0.0, 0.3866], ["Ga", 0.1667, 0.3333, 0.3866], ["Ga", 0.3333, 0.6667, 0.3866], ["Ga", 0.3333, 0.1667, 0.3866], ["Ga", 0.5, 0.5, 0.3866], ["Ga", 0.6667, 0.8333, 0.3866], ["Ga", 0.5, 0.0, 0.3866], ["Ga", 0.6667, 0.3333, 0.3866], ["Ga", 0.8333, 0.6667, 0.3866], ["Ga", 0.8333, 0.1667, 0.3866], ["N", 0.1667, 0.6667, 0.3726], ["N", 0.3333, 1.0, 0.3726], ["N", 0.1667, 0.1667, 0.3726], ["N", 0.3333, 0.5, 0.3726], ["N", 0.5, 0.8333, 0.3726], ["N", 0.5, 0.3333, 0.3726], ["N", 0.6667, 0.6667, 0.3726], ["N", 0.8333, 1.0, 0.3726], ["N", 0.6667, 0.1667, 0.3726], ["N", 0.8333, 0.5, 0.3726], ["N", 0.0, 0.8333, 0.3726], ["N", 1.0, 0.3333, 0.3726], ["H", 0.3333, 1.0, 0.3503], ["H", 0.1667, 0.1667, 0.3503], ["H", 0.3333, 0.5, 0.3503], ["H", 0.5, 0.8333, 0.3503], ["H", 0.6667, 0.6667, 0.3503], ["H", 0.6667, 0.1667, 0.3503], ["H", 0.8333, 0.5, 0.3503], ["H", 0.0, 0.8333, 0.3503], ["H", 1.0, 0.3333, 0.3503], ["Ga", 0.9952, 0.4983, 0.0003], ["Ga", 0.1632, 0.8325, 0.001], ["Ga", 0.9993, 0.9983, 0.0012], ["Ga", 0.1666, 0.3326, 0.0022], ["Ga", 0.326, 0.666, 0.0002], ["Ga", 0.3297, 0.1648, 0.0006], ["Ga", 0.4978, 0.5033, 0.0008], ["Ga", 0.6603, 0.8312, 0.9992], ["Ga", 0.4951, 0.9984, 0.9986], ["Ga", 0.6625, 0.332, 0.9997], ["Ga", 0.8336, 0.666, 0.9986], ["Ga", 0.8286, 0.1627, 0.0008], ["N", 0.1612, 0.6642, 0.0149], ["N", 0.3312, 0.9999, 0.0142], ["N", 0.1651, 0.165, 0.0153], ["N", 0.3318, 0.5031, 0.0149], ["N", 0.496, 0.8329, 0.0139], ["N", 0.4963, 0.3345, 0.0136], ["N", 0.6674, 0.6685, 0.0129], ["N", 0.8295, 0.996, 0.0132], ["N", 0.6618, 0.1637, 0.0143], ["N", 0.8276, 0.4982, 0.0144], ["N", 0.9965, 0.8313, 0.0148], ["N", 0.9975, 0.3307, 0.0138], ["Ga", 0.1661, 0.6663, 0.0571], ["Ga", 0.3335, 1.0, 0.0568], ["Ga", 0.1669, 0.1663, 0.0574], ["Ga", 0.3334, 0.5011, 0.0572], ["Ga", 0.4995, 0.8337, 0.0565], ["Ga", 0.4998, 0.3335, 0.0566], ["Ga", 0.6677, 0.6674, 0.0562], ["Ga", 0.8326, 0.9992, 0.0565], ["Ga", 0.6654, 0.166, 0.0566], ["Ga", 0.8324, 0.5, 0.0566], ["Ga", 0.9994, 0.8326, 0.0569], ["Ga", 0.9996, 0.3333, 0.0568], ["N", 0.0, 0.5, 0.0708], ["N", 0.1667, 0.8333, 0.0708], ["N", 0.0, 0.0, 0.0708], ["N", 0.1667, 0.3333, 0.0708], ["N", 0.3333, 0.6667, 0.0708], ["N", 0.3333, 0.1667, 0.0708], ["N", 0.5, 0.5, 0.0708], ["N", 0.6667, 0.8333, 0.0708], ["N", 0.5, 0.0, 0.0708], ["N", 0.6667, 0.3333, 0.0708], ["N", 0.8333, 0.6667, 0.0708], ["N", 0.8333, 0.1667, 0.0708], ["Ga", 0.0, 0.5, 0.1136], ["Ga", 0.1667, 0.8333, 0.1136], ["Ga", 0.0, 0.0, 0.1136], ["Ga", 0.1667, 0.3333, 0.1136], ["Ga", 0.3333, 0.6667, 0.1136], ["Ga", 0.3333, 0.1667, 0.1136], ["Ga", 0.5, 0.5, 0.1136], ["Ga", 0.6667, 0.8333, 0.1136], ["Ga", 0.5, 0.0, 0.1136], ["Ga", 0.6667, 0.3333, 0.1136], ["Ga", 0.8333, 0.6667, 0.1136], ["Ga", 0.8333, 0.1667, 0.1136], ["N", 0.1667, 0.6667, 0.1277], ["N", 0.3333, 1.0, 0.1277], ["N", 0.1667, 0.1667, 0.1277], ["N", 0.3333, 0.5, 0.1277], ["N", 0.5, 0.8333, 0.1277], ["N", 0.5, 0.3333, 0.1277], ["N", 0.6667, 0.6667, 0.1277], ["N", 0.8333, 1.0, 0.1277], ["N", 0.6667, 0.1667, 0.1277], ["N", 0.8333, 0.5, 0.1277], ["N", 0.0, 0.8333, 0.1277], ["N", 1.0, 0.3333, 0.1277], ["Ga", 0.1667, 0.6667, 0.1705], ["Ga", 0.3333, 1.0, 0.1705], ["Ga", 0.1667, 0.1667, 0.1705], ["Ga", 0.3333, 0.5, 0.1705], ["Ga", 0.5, 0.8333, 0.1705], ["Ga", 0.5, 0.3333, 0.1705], ["Ga", 0.6667, 0.6667, 0.1705], ["Ga", 0.8333, 1.0, 0.1705], ["Ga", 0.6667, 0.1667, 0.1705], ["Ga", 0.8333, 0.5, 0.1705], ["Ga", 0.0, 0.8333, 0.1705], ["Ga", 1.0, 0.3333, 0.1705], ["N", 0.0, 0.5, 0.1845], ["N", 0.1667, 0.8333, 0.1845], ["N", 0.0, 0.0, 0.1845], ["N", 0.1667, 0.3333, 0.1845], ["N", 0.3333, 0.6667, 0.1845], ["N", 0.3333, 0.1667, 0.1845], ["N", 0.5, 0.5, 0.1845], ["N", 0.6667, 0.8333, 0.1845], ["N", 0.5, 0.0, 0.1845], ["N", 0.6667, 0.3333, 0.1845], ["N", 0.8333, 0.6667, 0.1845], ["N", 0.8333, 0.1667, 0.1845], ["Ga", 0.0, 0.5, 0.2273], ["Ga", 0.1667, 0.8333, 0.2273], ["Ga", 0.0, 0.0, 0.2273], ["Ga", 0.1667, 0.3333, 0.2273], ["Ga", 0.3333, 0.6667, 0.2273], ["Ga", 0.3333, 0.1667, 0.2273], ["Ga", 0.5, 0.5, 0.2273], ["Ga", 0.6667, 0.8333, 0.2273], ["Ga", 0.5, 0.0, 0.2273], ["Ga", 0.6667, 0.3333, 0.2273], ["Ga", 0.8333, 0.6667, 0.2273], ["Ga", 0.8333, 0.1667, 0.2273], ["N", 0.1667, 0.6667, 0.2413], ["N", 0.3333, 1.0, 0.2413], ["N", 0.1667, 0.1667, 0.2413], ["N", 0.3333, 0.5, 0.2413], ["N", 0.5, 0.8333, 0.2413], ["N", 0.5, 0.3333, 0.2413], ["N", 0.6667, 0.6667, 0.2413], ["N", 0.8333, 1.0, 0.2413], ["N", 0.6667, 0.1667, 0.2413], ["N", 0.8333, 0.5, 0.2413], ["N", 0.0, 0.8333, 0.2413], ["N", 1.0, 0.3333, 0.2413], ["H", 0.3333, 1.0, 0.2636], ["H", 0.1667, 0.1667, 0.2636], ["H", 0.3333, 0.5, 0.2636], ["H", 0.5, 0.8333, 0.2636], ["H", 0.6667, 0.6667, 0.2636], ["H", 0.6667, 0.1667, 0.2636], ["H", 0.8333, 0.5, 0.2636], ["H", 0.0, 0.8333, 0.2636], ["H", 1.0, 0.3333, 0.2636], ["N", 0.596, 0.5, 0.7582], ["Ti", 0.614, 0.6669, 0.7352], ["Ti", 0.147, 0.0267, 0.9339], ["Ti", 0.4528, 0.3521, 0.7376], ["O", 0.7848, 0.9983, 0.9072], ["O", 0.1445, 0.8247, 0.6555], ["O", 0.4053, 0.7322, 0.8268], ["O", 0.202, 0.195, 0.9147], ["Ti", 0.4857, 0.8506, 0.6791], ["Ti", 0.3431, 0.3451, 0.9415], ["O", 0.6462, 0.1355, 0.9144], ["O", 0.9642, 0.8679, 0.804], ["O", 0.1703, 0.8959, 0.8463], ["O", 0.0455, 0.1244, 0.7596], ["O", 0.1786, 0.1315, 0.8137], ["Ti", 0.45, 0.6579, 0.9384], ["N", 0.9715, 0.4912, 0.9591], ["O", 0.5417, 0.3205, 0.7013], ["Ti", 0.3507, 0.184, 0.8825], ["O", 0.4753, 0.9856, 0.6538], ["Ti", 0.1426, 0.8569, 0.8854], ["N", 0.7805, 0.1306, 0.7603], ["Ti", 0.517, 0.1718, 0.936], ["O", 0.2097, 0.5084, 0.8636], ["O", 0.3398, 0.1698, 0.9589], ["O", 0.8984, 0.204, 0.65], ["Ti", 0.8845, 0.3034, 0.7419], ["O", 0.2034, 0.6786, 0.756], ["O", 0.5345, 0.3966, 0.8117], ["O", 0.4998, 0.4892, 0.653], ["O", 0.8637, 0.6758, 0.9585], ["O", 0.1922, 0.4881, 0.6974], ["O", 0.1423, 0.1176, 0.7048], ["Ti", 0.993, 0.6548, 0.671], ["O", 0.0926, 0.5817, 0.8105], ["Ti", 0.6972, 0.5459, 0.8373], ["N", 0.9932, 0.9691, 0.6547], ["Ti", 0.9928, 0.0077, 0.7283], ["Ti", 0.6317, 0.4804, 0.6758], ["O", 0.3194, 0.3395, 0.7633], ["Ti", 0.312, 0.8329, 0.9371], ["O", 0.6382, 0.3223, 0.6544], ["Ti", 0.0375, 0.5647, 0.7731], ["N", 0.6247, 0.0529, 0.699], ["O", 0.4577, 0.6415, 0.7622], ["O", 0.0172, 0.2329, 0.8769], ["Ti", 0.8286, 0.8564, 0.8788], ["N", 0.8259, 0.6487, 0.6551], ["Ti", 0.3913, 0.0358, 0.7502], ["N", 0.9988, 0.8492, 0.7042], ["N", 0.6817, 0.2379, 0.8069], ["O", 0.4737, 0.2913, 0.9104], ["Ti", 0.6309, 0.2324, 0.8461], ["O", 0.5592, 0.7902, 0.7164], ["O", 0.4359, 0.4836, 0.7083], ["Ti", 0.6311, 0.9656, 0.9327], ["Ti", 0.0035, 0.66, 0.9424], ["Ti", 0.6517, 0.3585, 0.7822], ["N", 0.8402, 0.9907, 0.7076], ["Ti", 0.4681, 0.5017, 0.7905], ["O", 0.1901, 0.363, 0.653], ["Ti", 0.1523, 0.9604, 0.8096], ["O", 0.2452, 0.9649, 0.7762], ["O", 0.6965, 0.9606, 0.8103], ["N", 0.7916, 0.7917, 0.7513], ["O", 0.8252, 0.4167, 0.7592], ["N", 0.4744, 0.9892, 0.9562], ["Ti", 0.8345, 0.1733, 0.8893], ["Ti", 0.1273, 0.2902, 0.7794], ["Ti", 0.3784, 0.7405, 0.7417], ["N", 0.3215, 0.6773, 0.9582], ["O", 0.9537, 0.6841, 0.7641], ["Ti", 0.0679, 0.1621, 0.8408], ["O", 0.7413, 0.1538, 0.856], ["Ti", 0.7928, 0.1446, 0.8022], ["O", 0.9398, 0.5767, 0.7073], ["O", 0.1318, 0.7115, 0.9077], ["N", 0.0535, 0.3948, 0.7616], ["Ti", 0.7869, 0.0723, 0.6789], ["O", 0.9074, 0.2747, 0.7022], ["N", 0.9911, 0.2257, 0.8131], ["O", 0.3916, 0.6715, 0.6552], ["O", 0.8036, 0.5538, 0.8076], ["O", 0.0122, 0.8926, 0.9046], ["N", 0.6534, 0.3062, 0.9584], ["Ti", 0.3374, 0.5011, 0.6774], ["O", 0.2822, 0.4524, 0.8063], ["Ti", 0.4844, 0.1481, 0.6799], ["N", 0.289, 0.9986, 0.9066], ["Ti", 0.2066, 0.3671, 0.8857], ["O", 0.031, 0.0085, 0.9617], ["Ti", 0.2406, 0.5707, 0.8268], ["O", 0.4462, 0.1424, 0.8557], ["N", 0.716, 0.6423, 0.7029], ["Ti", 0.8263, 0.3177, 0.9439], ["O", 0.3612, 0.0499, 0.709], ["O", 0.348, 0.4842, 0.9143], ["N", 0.6349, 0.6632, 0.8118], ["O", 0.9364, 0.9848, 0.8535], ["O", 0.6523, 0.8101, 0.8661], ["Ti", 0.1422, 0.9936, 0.6773], ["Ti", 0.8855, 0.6897, 0.7262], ["O", 0.8075, 0.6943, 0.8644], ["Ti", 0.0375, 0.3781, 0.6734], ["N", 0.4808, 0.9269, 0.7538], ["Ti", 0.8276, 0.8273, 0.6754], ["N", 0.009, 0.5085, 0.6537], ["O", 0.486, 0.5169, 0.96], ["O", 0.2073, 0.3291, 0.9633], ["O", 0.4793, 0.8168, 0.9145], ["N", 0.6945, 0.8835, 0.6584], ["O", 0.6249, 0.8229, 0.9583], ["N", 0.1619, 0.822, 0.9596], ["N", 0.5054, 0.225, 0.7579], ["O", 0.8106, 0.1565, 0.9602], ["Ti", 0.5937, 0.7964, 0.8288], ["O", 0.3411, 0.7843, 0.7028], ["Ti", 0.8246, 0.7233, 0.7866], ["Ti", 0.6578, 0.9839, 0.7345], ["O", 0.8923, 0.3414, 0.9068], ["O", 0.6916, 0.4051, 0.86], ["O", 0.3312, 0.1307, 0.6561], ["N", 0.2667, 0.279, 0.8618]]}, "definitions": "The barrier for holes is the channel's valence edge less the insulator's, and that for electrons is the insulator's conduction edge less the channel's. By our own rule, the glass's valence edge passes over one filled level for every 20 anions, which in oxides usually puts it 0.2 to 0.7 eV under the highest, and with nitrogen can put it further. Its conduction edge passes over up to as many empty levels that are spread over fewer than ten atoms.", "run_times": ["r²SCAN and HSE06 on the channel's crystal (4 atoms): 11 s on 16 vCPUs (Intel Xeon).", "melt, quench and vibrations of the glass with PET-MAD, 6 runs (107 atoms): 1,959 to 2,448 s each on 4 vCPUs (AMD EPYC).", "r²SCAN relaxation of the glass in the DFT code, 6 runs (107 atoms): 174 to 356 s each on 16 vCPUs (AMD EPYC).", "levels of the glass in the DFT code, once with HSE06 and twice with dielectric-dependent PBE0, 6 runs (107 atoms): 289 to 565 s each on 16 vCPUs (AMD EPYC).", "melt and quench of the insulator on the channel with PET-MAD, 10 runs (291 atoms): 751 to 1,972 s each on 16 vCPUs (AMD EPYC, Intel Xeon).", "r²SCAN relaxation of the stack in the DFT code, 10 runs (381 atoms): 341 to 791 s each on 16 vCPUs (AMD EPYC)."]}